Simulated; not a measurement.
{"fragment": "Rh(hfac)(CO)2", "formula": "RhC7HO4F6", "covered_by": "hfac*, 2 in the cell, or 1.1 a nm²", "abbreviations": {"hfac": "hexafluoroacetylacetonate, C5HO2F6"}, "face": "Rh(211)", "about": "Part of a network of reactions for the thermal atomic layer deposition of Rh on itself. The slab was cut from the crystal at rev-vdW-DF2's lattice (a = 3.811 Å), and is 8.4 Å thick, with its lowest 50% of atoms held. It has (111) terraces three atoms wide, between (100) steps. In rev-vdW-DF2's tests of this slab with Cl, CO and an adatom, a finer k-mesh than the energies' moved an energy of adsorption by up to 0.02 eV (1.3%), a wider cell (where the site was the same) by 0.006 eV (0.4%), and more held layers by 0.03 eV (1.7%), where the percentages are of those energies' mean size. The clean slab has no moment in rev-vdW-DF2, but r²SCAN+rVV10 has a magnetic state that is 2 meV an atom lower, which isn't used.", "method": "Plane-wave PAW DFT in our DFT code. rev-vdW-DF2 made the structures and vibrations, from starts that learned potentials proposed, and r²SCAN+rVV10, optB88-vdW and RPBE are single points on those structures. optB88-vdW is close kin to rev-vdW-DF2, so their agreement shows little. RPBE has no dispersion, so it binds large fragments too weakly, to the slab and to each other. A star marks what is adsorbed. Energies are electronic, with no zero-point energy unless they say so. PET-MAD ran with D3 dispersion. The slab is Rh120, with its lowest 60 atoms held, in a cell of 1.78 nm² by 27.5 Å, with a dipole correction. Its k-mesh is 2×2 shifted for structures and 2×2 shifted for energies, which are extrapolated from a Gaussian smearing of 0.2 eV. Each energy had a search for lower electronic states. rev-vdW-DF2's also tested for a magnet, and the other methods have spin only where it found one. In a bond or a structure the slab's atoms are marked (s) and the layer's (l), and z is from the slab's highest atom under the layer alone. Atoms count as bonded within 1.22 times the sum of their covalent radii plus 0.1 Å, and hollows of different stacking aren't told apart. Wavenumbers are with the slab held still, so by the reduced mass the stretch of a bond to one of its atoms is too low, by up to about half where that atom is much the lighter. The layer is held still too, so the stretch of a heavy atom's bond to one of its light atoms can be several times too low. The layer's copies are spectators, and whatever the equation names is added to them. Every structure has that same count, which stay whole on the slab but are arranged anew, and its energy is taken against the layer alone, as its own search arranged it, which needn't be the lowest way. What is added can squeeze the spectators into the rest of a small cell, which can cost more than on a wide face at this coverage. Only a metal atom that is added, bare or in a complex, may bond to spectators, and not if one of its ligands is their like. Any other bond to one counts as another species, and so as another step. Whether such a layer would form, or last at a process's temperature, isn't tested here.", "the_layer_alone_in_rev-vdW-DF2": {"copies_by_their_bonds": {"C to 1 Rh (×3); O to 1 Rh (×2)": 1, "C to 1 Rh (×2); O to 1 Rh (×2)": 1}}, "known_errors": ["Against 9 binding energies of H, O and small molecules on Ru, Rh and Ir, derived from measurements, the mean absolute error was 0.33 eV (29% of the mean size) in rev-vdW-DF2, 0.49 (43%) in r²SCAN+rVV10, 0.33 (29%) in optB88-vdW and 0.29 (25%) in RPBE. In rev-vdW-DF2, all of them were too strong. RPBE's error is mostly that of NH₃ and two alkanes, which it binds too weakly or not at all. In rev-vdW-DF2, 7 differences between them of over 0.2 eV (0.61 on average) were 25% off, and 100% had the right sign. So rev-vdW-DF2 missed our pass mark (0.2 eV and 25%, with differences under 50% off and 85% right in sign). Trends between faces are barely tested. No measured case had a halogen, a precursor or a large ligand, or was on Mo or a compound.", "In all 26 whole reactions that were checked against tabulated enthalpies (of metal halides, carbonyls and RuO₄), all four methods put the way from the gaseous precursor to the film too far uphill, by a mean 1.6 to 1.9 eV a molecule (47% to 57% of the mean size). Their spread doesn't show this error, and how it's shared among the steps is unknown.", "That check is of clean faces. Among spectators only two values were checked, water's binding among O on Ru and CO's barrier to burning among O on Rh (with 0.44 of a layer, against the measured 0.5), and the mean absolute error was 0.18 eV (20% of the mean size) in rev-vdW-DF2, 0.33 (37%) in r²SCAN+rVV10, 0.18 (21%) in optB88-vdW and 0.27 (30%) in RPBE. These are too few for a pass.", "A lower arrangement may exist. A fragment that is no step's reactant has seldom had such a start.", "Of 161 random states and tops on covered faces, a search twice as long from another seed found one lower by over 0.1 eV for 29 (18%), by 1.12 eV at most, and only a higher one for 25. It found one for 1 of the 2 that had none.", "In 14 random cases with no spin in the narrower cells, VASP's r²SCAN+rVV10 gave the saddles' heights over their two ends within 0.008 eV of this program's on average (1.0% of their mean size), and 0.04 eV at worst."], "search": "The learned potential PET-MAD relaxed 56 starts, and then 32 changes to the lowest. The starts brought the free molecule down onto the layer or into a hole in it, or took its poses from the clean face, so a lower form may lie behind a barrier. Another learned potential relaxed the lowest again. DFT relaxed 5 of the proposed structures. The given state is from one that was taken from the path of a step.", "reaction": "Rh(hfac)(CO)2(g) → Rh(hfac)(CO)2*", "its_energy_eV": {"covered": {"rev-vdW-DF2": -3.35, "r²SCAN+rVV10": -4.33, "optB88-vdW": -3.36, "RPBE": 0.66, "range": "4.99 eV, 171% of their mean size (0.98 eV without RPBE)", "signs": "differ, but only by RPBE's"}, "clean": {"rev-vdW-DF2": -4.04, "r²SCAN+rVV10": -4.8, "optB88-vdW": -4.08, "RPBE": -1.51}}, "rise_from_the_clean_face_eV": {"rev-vdW-DF2": 0.69, "r²SCAN+rVV10": 0.47, "optB88-vdW": 0.71, "RPBE": 2.17, "range": "1.70 eV, 168% of their mean size (0.24 eV without RPBE)", "signs": "agree"}, "entrance": "PET-MAD pressed the molecule through the layer onto the slab and lifted it off in several ways, and DFT relaxed only the highest point of the lowest one or two, with the height of its centre held and springs that keep its bonds from stretching far, which can raise it. A point whose layer then moved by over 0.8 Å is passed over, so the easiest way in may be lower. It lay 7.2 Å from the slab, and at -0.06 eV against the free molecule in rev-vdW-DF2. So no clear barrier over the gas was seen, but the potential may hide one further in. The layer moved by up to 0.3 Å in that relaxation, so a point further in may lie higher.", "in_rev-vdW-DF2": {"bonded": "Rh to 5 Rh; C to 1 Rh (×5); O to 1 Rh (×2)", "bonded_on_the_clean_face": "Rh to 5 Rh; C to 1 Rh (×4); O to 1 Rh", "bonds_to_the_slab_Å": {"Rh1–Rh(s)": [2.75, 2.79, 2.83, 2.83, 2.97], "C2–Rh(s)": [1.95], "C4–Rh(s)": [1.96], "O6–Rh(s)": [2.21], "C7–Rh(s)": [2.18], "C8–Rh(s)": [2.24], "C10–Rh(s)": [2.12], "O11–Rh(s)": [2.24]}, "own_bonds_Å": {"Rh1–C2": 2.02, "C2–O3": 1.18, "Rh1–C4": 2.02, "C4–O5": 1.17, "Rh1–O6": 2.31, "O6–C7": 1.35, "C7–C8": 1.45, "C8–C10": 1.46, "Rh1–O11": 2.21, "C10–O11": 1.38, "C10–C12": 1.53, "C12–F13": 1.36, "C12–F14": 1.35, "C12–F15": 1.35, "C7–C16": 1.53, "C16–F17": 1.37, "C16–F18": 1.35, "C16–F19": 1.35}, "bader_charge_e": -1.03, "bader_charges_e": {"Rh1": 0.52, "C2": 0.85, "O3": -1.05, "C4": 0.86, "O5": -1.04, "O6": -1.0, "C7": 0.55, "C8": -0.1, "C10": 0.49, "O11": -0.99, "C12": 1.76, "F13": -0.61, "F14": -0.63, "F15": -0.63, "C16": 1.75, "F17": -0.62, "F18": -0.63, "F19": -0.61}, "work_function_eV": {"the_layer_alone": 5.75, "with_it": 6.0}, "wavenumbers_cm-1": "49 52 54 61 65 69 77 84 90 110 123 132 163 184 201 204 218 234 253 312 316 319 328 338 368 376 377 388 410 437 444 452 487 507 548 562 612 625 669 724 765 791 868 974 986 1052 1070 1107 1112 1163 1188 1208 1237 1393 1812 1847 3070", "to_the_nearest_spectators_Å": ["F18–F(l) 2.74", "C2–F(l) 2.90"], "structure_Å": "Rh1 0.00 0.00 0.98; C2 -0.58 -1.87 1.50; O3 -0.16 -2.50 2.39; C4 -1.64 0.86 1.78; O5 -1.83 1.20 2.89; O6 1.28 1.90 1.23; C7 2.54 1.96 1.72; C8 3.47 0.86 1.88; H9 4.28 1.03 2.59; C10 3.19 -0.55 1.61; O11 2.01 -0.92 1.02; C12 3.55 -1.49 2.77; F13 2.76 -1.23 3.84; F14 3.37 -2.79 2.46; F15 4.84 -1.32 3.16; C16 2.67 3.07 2.76; F17 2.24 4.28 2.26; F18 3.93 3.25 3.19; F19 1.89 2.81 3.83; Rh(s) -0.32 1.15 -1.54; Rh(s) 0.23 -1.51 -1.56; Rh(s) 2.11 0.22 -0.90; Rh(s) -2.47 0.72 0.01; Rh(s) -1.84 -1.93 0.01; Rh(s) 1.52 2.87 -0.75; Rh(s) 3.91 2.04 0.03; Rh(s) 4.51 -0.61 -0.04; F(l) 6.31 4.54 3.63; F(l) -2.95 -3.15 2.59"}, "notes": ["Rh(hfac)(CO)2* is bound differently on the clean face (Rh to 5 Rh; C to 1 Rh (×4); O to 1 Rh), so the two faces' values are of unlike states."], "run_times": ["a search for a fragment's layers with the learned potential PET-MAD (218 atoms): 7,872 s on 16 vCPUs (AMD EPYC).", "anneals by molecular dynamics, and relaxations with a learned potential, and not DFT (148 atoms): 172 s on one shared H100.", "relaxations with a learned potential, and not DFT, 2 runs (148 to 167 atoms): 2 to 3 s each on one shared H100.", "rev-vdW-DF2 relaxation of a slab in our DFT code, 9 runs (148 to 167 atoms): 246 to 1,504 s each on 16 vCPUs (AMD EPYC, Intel Xeon).", "rev-vdW-DF2 single point on a slab in our DFT code, with a search for lower electronic states, 4 runs (148 to 167 atoms): 102 to 1,846 s each on 16 vCPUs (AMD EPYC, Intel Xeon).", "a search for a fragment's poses with the learned potential PET-MAD (139 atoms): 3,197 s on 16 vCPUs (Intel Xeon).", "a search for a fragment's poses among spectators with the learned potential PET-MAD (167 atoms): 2,651 s on 16 vCPUs (AMD EPYC).", "r²SCAN+rVV10 single point on a slab in our DFT code, with a search for lower electronic states, 4 runs (148 to 167 atoms): 440 to 554 s each on 16 vCPUs (AMD EPYC).", "optB88-vdW single point on a slab in our DFT code, with a search for lower electronic states, 4 runs (148 to 167 atoms): 129 to 293 s each on 16 vCPUs (AMD EPYC, Intel Xeon).", "RPBE single point on a slab in our DFT code, with a search for lower electronic states, 4 runs (148 to 167 atoms): 106 to 240 s each on 16 vCPUs (AMD EPYC, Intel Xeon).", "rev-vdW-DF2 force constants of an adsorbate by finite differences in our DFT code, 4 runs (167 atoms): 1,480 to 4,732 s each on 16 vCPUs (AMD EPYC, Intel Xeon).", "rev-vdW-DF2 relaxation with a molecule's height held in our DFT code, with the learned potential PET-MAD choosing the steps, 2 runs (167 atoms): 893 to 2,586 s each on 16 vCPUs (Intel Xeon).", "a run of our DFT code that needed more memory, 2 runs (148 to 167 atoms): 344 to 497 s each on 16 vCPUs (AMD EPYC).", "rev-vdW-DF2 single point on a slab in our DFT code, with a search for lower electronic states, 2 runs (148 to 167 atoms): 367 to 710 s each on 32 vCPUs (AMD EPYC, Intel Xeon)."]}